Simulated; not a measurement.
{"formula": "K7BiO2", "space_group": "Cmmm", "property": "electric field gradients and quadrupole couplings", "method": {"name": "r²SCAN+rVV10", "program": "dft", "known_error": "In our tests on 74 crystals, 83 quadrupole couplings of various elements lay typically 10% from the measured ones, and within 25% four times in five, though small ones can be far off."}, "notes": ["The gradients are for atoms at rest. Vzz is the tensor's principal value of largest size. A coupling is the size of eQVzz/h, for the isotope's tabulated quadrupole moment Q (Stone, IAEA, INDC(NDS)-0833, 2021, and for Bi arXiv:2503.19488). A site's number counts its element's sites in the structure's order. The gradients are calculated with harder PAW data than usual, which can change the gradients at elements other than Bi by about a tenth.", "Spin–orbit coupling is left out, which can move the gradients at and beside Bi. In our tests it moved some heavy elements' by next to nothing, and Bi's in Bi₂Se₃ by over half.", "The remaining notes are on the crystal's structure and ground state.", "The ground state's two gaps alone don't show whether spin–orbit coupling has inverted the bands.", "Without spin–orbit coupling, the gap in r²SCAN+rVV10 of a compound of Pb, Bi or Po can be far wider than the real one, as it is in PbTe and Bi₂Te₃."], "caution": "Some of these results are doubtful; see the notes after them.", "structure": {"cell": {"a": 8.225, "b": 13.677, "c": 5.428}, "sites": [["K", "2a", 0, 0, 0], ["K", "4j", 0, 0.2016, 0.5], ["K", "8p", 0.1847, 0.3556, 0], ["Bi", "2c", 0.5, 0, 0.5], ["O", "4i", 0, 0.1921, 0]], "relaxed_in": "r²SCAN+rVV10", "starting_structure": "a calculated one from the Alexandria database"}, "values": {"sites": {"K1": {"Vzz_1e21_V_per_m2": -9.12, "asymmetry": 0.24, "isotope": "39K", "quadrupole_coupling_size_MHz": 13.3, "highest_NQR_line_MHz": 6.71}, "K2": {"Vzz_1e21_V_per_m2": -7.17, "asymmetry": 0.32, "isotope": "39K", "quadrupole_coupling_size_MHz": 10.5, "highest_NQR_line_MHz": 5.32}, "K3": {"Vzz_1e21_V_per_m2": -1.75, "asymmetry": 0.58, "isotope": "39K", "quadrupole_coupling_size_MHz": 2.56, "highest_NQR_line_MHz": 1.35}, "Bi": {"Vzz_1e21_V_per_m2": -49.9, "asymmetry": 1.0, "isotope": "209Bi", "quadrupole_coupling_size_MHz": 509, "highest_NQR_line_MHz": 77.6}, "O": {"Vzz_1e21_V_per_m2": 1.63, "asymmetry": 0.28, "isotope": "17O", "quadrupole_coupling_size_MHz": 1.01, "highest_NQR_line_MHz": 0.298}}}, "ground_state": {"method": "r²SCAN+rVV10", "program": "dft", "energy_above_hull_meV_per_atom": 54, "magnetic_order": "none"}, "notes_on_the_results": {"notes": ["By Löwdin's projections, Bi's p orbital along the axis of Vzz holds 1.65 electrons, and the two across it 1.49 each on average. These counts move charge from anions to cations, so they compare only between sites with like neighbours, and to about 0.03 electron. In our tests an imbalance of under 0.2 electron followed the gradient poorly.", "Where the asymmetry is near 1, Vzz's sign and axis say little."]}, "run_times": {"this_property": ["r²SCAN+rVV10 single point with electric field gradients, 2 runs (10 atoms, 800 eV cutoff): 46 s (648 k-points) and 68 s (1,296 k-points) on 16 vCPUs (Intel Xeon).", "r²SCAN+rVV10 single point (10 atoms, 300 k-points): 10 s on 16 vCPUs (Intel Xeon).", "Together these used 33 vCPU-minutes."]}}